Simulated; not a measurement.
{"formula": "Ni3Zn", "space_group": "Pmmn", "property": "electric field gradients and quadrupole couplings", "method": {"name": "r²SCAN", "program": "our DFT code", "known_error": "In our tests on 74 crystals, none a known magnet or with a U, 83 quadrupole couplings lay typically 10% from the measured ones, but small ones can be far off, and in four salts with nearly degenerate d orbitals Fe's Mössbauer splittings were mostly 1.6 to 3 times too large."}, "notes": ["The gradients are for atoms at rest. Vzz is the tensor's principal value of largest size. A coupling is the size of eQVzz/h, for the isotope's tabulated quadrupole moment Q (Stone, IAEA, INDC(NDS)-0833, 2021). A site's number counts its element's sites in the structure's order.", "The gradients are those of the magnetic state, whose order, uneven filling of the orbitals or slight distortion can give a site a gradient or an asymmetry that the structure's symmetry forbids. Where it makes a site's atoms differ, the largest is given. An NQR line leaves out the hyperfine field of that order, which would split it.", "The remaining notes are on the crystal's structure and ground state.", "r²SCAN can give a metal moments that are too large, or that the real one lacks, and can choose the wrong order."], "caution": "Some of these results are doubtful; see the notes after them.", "structure": {"origin_choice": 2, "cell": {"a": 4.09, "b": 5.046, "c": 4.278}, "sites": [["Ni", "2a", 0.25, 0.25, 0.1771], ["Ni", "4e", 0.25, 0.501, 0.6696], ["Zn", "2b", 0.25, 0.75, 0.1696]], "relaxed_in": "r²SCAN", "starting_structure": "a calculated one from the Open Quantum Materials Database"}, "values": {"sites": {"Ni1": {"Vzz_1e21_V_per_m2": 1.12, "asymmetry": 0.68, "isotope": "61Ni", "quadrupole_coupling_size_MHz": 4.37, "highest_NQR_line_MHz": 2.35}, "Ni2": {"Vzz_1e21_V_per_m2": 0.44, "asymmetry": 0.42, "isotope": "61Ni", "quadrupole_coupling_size_MHz": 1.74, "highest_NQR_line_MHz": 0.894}, "Zn": {"Vzz_1e21_V_per_m2": 0.37, "asymmetry": 0.26, "Vzz_axis": "along a", "isotope": "67Zn", "quadrupole_coupling_size_MHz": 1.09, "highest_NQR_line_MHz": 0.324}}}, "ground_state": {"method": "r²SCAN", "program": "our DFT code", "energy_above_hull_meV_per_atom": 37, "magnetic_order": "ferromagnetic"}, "notes_on_the_results": {"notes": ["The gradient at Ni1 and Ni2 is less sure than the known error says. In our repeats of gradients over 0.3 × 10²¹ V/m² that passed our other checks, our DFT code's and VASP's sizes differed by over a quarter at 17 of 48 sites of Ni and 12 of 44 of Ir, against 4% of all others.", "At Ni1 and Ni2, a coarser mesh of k-points may change the gradient by up to a quarter, or by 0.04 × 10²¹ V/m² where it is small.", "The remaining notes are on the crystal's structure and ground state.", "Another structure of this formula, one from the Materials Project in space group I4/mmm, lies 17 meV per atom below the crystal."]}, "run_times": {"this_property": ["Our DFT code, r²SCAN single point with electric field gradients, 2 runs (8 atoms, spin-polarised): 64 s (4,368 k-points) and 1.9 min (1,980 k-points) on 16 vCPUs."]}}